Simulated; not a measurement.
{"formula": "Co7Ga3", "space_group": "C2/m", "property": "magnetic moments under pressure", "method": {"name": "r²SCAN, from cells of slightly less and more volume with the shape and atoms relaxed, at 0 K", "program": "dft", "known_error": "In our tests of r²SCAN on three strongly magnetic metals, the net moment's fall with pressure was within 12% of the measured one in two of them, but three times too small in YFe₂, and in 29 crystals whose d ln m/d ln V was 1 or more, another meta-GGA found no magnetic order in half, and typically differed by a factor of two in the rest."}, "notes": ["The remaining notes are on the crystal's structure and ground state.", "r²SCAN puts the magnetic metals Cr, Fe and Co too low in energy beside many of their compounds, so one that has been made can seem unstable, most of all where that element is among its competing phases.", "r²SCAN can give a metal moments that are too large, or that the real one lacks, and can choose the wrong order."], "structure": {"cell": {"a": 13.355, "b": 4.021, "c": 4.935, "beta": 119.31}, "sites": [["Co", "2a", 0, 0, 0], ["Co", "4i", 0.2001, 0, 0.5972], ["Co", "4i", 0.4024, 0, 0.1991], ["Co", "4i", 0.4003, 0, 0.6997], ["Ga", "2c", 0, 0, 0.5], ["Ga", "4i", 0.2014, 0, 0.1087]], "relaxed_in": "r²SCAN", "starting_structure": "a calculated one from the Open Quantum Materials Database"}, "values": {"log_moment_slope_with_log_volume": 0.75, "hydrostatic_bulk_modulus_GPa": 183}, "ground_state": {"method": "r²SCAN", "program": "dft", "energy_above_hull_meV_per_atom": 4, "magnetic_order": "ferromagnetic"}, "notes_on_the_results": {"notes": ["With 2% less and more volume (steps of 0.02 in ln V), and the shape and atoms relaxed, in the same magnetic order, the pressure changes by +3.83 and −3.49 GPa, which is a bulk modulus of 183 GPa. Each 1% of volume changes a by 0.33%, b by 0.33% and c by 0.33%, and the angles too.", "The integral of the spin density's size, which is 1.26 μB per atom, changes by −1.53% when squeezed and by +1.48% when stretched, so d ln m/d ln V is 0.75. The net moment changes by −0.149 and +0.141 μB per formula unit."]}, "run_times": {"this_property": ["r²SCAN relaxation in a fixed cell, 9 runs (10 atoms, 800 k-points, spin-polarised): from 20 s (2 steps) to 80 s (3 steps) on 16 vCPUs, summing to 6.3 min."]}}